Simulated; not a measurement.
{"formula": "Y4Au2In5", "space_group": "P2/m", "property": "electric field gradients and quadrupole couplings", "method": {"name": "r²SCAN", "program": "dft", "known_error": "These runs use's own PAW data, which differ from the ground state's."}, "notes": ["The gradients are for atoms at rest. Vzz is the tensor's principal value of largest size. A coupling is the size of eQVzz/h, for the isotope's tabulated quadrupole moment Q (Stone, IAEA, INDC(NDS)-0833, 2021). A site's number counts its element's sites in the structure's order.", "Spin–orbit coupling is left out, which can move the gradients at and beside Au and In. In our tests it moved some heavy elements' by next to nothing, and Bi's in Bi₂Se₃ by over half."], "structure": {"cell": {"a": 7.706, "b": 3.637, "c": 9.814, "beta": 94.78}, "sites": [["Y", "2m", 0.261, 0, 0.5607], ["Y", "2m", 0.3195, 0, 0.1317], ["Au", "2n", 0.4284, 0.5, 0.362], ["In", "1b", 0, 0.5, 0], ["In", "2n", 0.0447, 0.5, 0.3138], ["In", "2n", 0.3253, 0.5, 0.8492]], "relaxed_in": "r²SCAN", "starting_structure": "a calculated one from the Alexandria database"}, "values": {"sites": {"Y1": {"Vzz_1e21_V_per_m2": 2.55, "asymmetry": 0.62}, "Y2": {"Vzz_1e21_V_per_m2": 2.84, "asymmetry": 0.29}, "Au": {"Vzz_1e21_V_per_m2": 23.3, "asymmetry": 0.63, "Vzz_axis": "along b", "isotope": "197Au", "quadrupole_coupling_size_MHz": 308, "highest_NQR_line_MHz": 164}, "In1": {"Vzz_1e21_V_per_m2": -16.4, "asymmetry": 0.15, "isotope": "115In", "quadrupole_coupling_size_MHz": 306, "highest_NQR_line_MHz": 50.9}, "In2": {"Vzz_1e21_V_per_m2": -9.97, "asymmetry": 0.04, "isotope": "115In", "quadrupole_coupling_size_MHz": 186, "highest_NQR_line_MHz": 31.0}, "In3": {"Vzz_1e21_V_per_m2": -8.56, "asymmetry": 0.02, "isotope": "115In", "quadrupole_coupling_size_MHz": 160, "highest_NQR_line_MHz": 26.6}}}, "ground_state": {"method": "r²SCAN", "program": "dft", "energy_above_hull_meV_per_atom": 60, "magnetic_order": "none"}, "notes_on_the_results": {"notes": ["By Löwdin's projections in the DFT code, Au's d orbitals hold 9.55 electrons, and dxy + dx²−y² − (dxz + dyz)/2 − dz² is −0.03, with z along the axis of Vzz. These counts move charge from anions to cations, so they compare only between sites with like neighbours, and to about 0.03 electron. A positive imbalance makes Vzz more positive, but uneven p orbitals, which aren't counted, often outweigh it.", "The gradient at Au is less sure than the known error says. Those of linear gold(I) were 11 to 38% too small, and those of square-planar gold(III) up to 1.9 mm/s off, most of all where the measured one is near zero.", "At Y1, Y2, In1, In2 and In3, a coarser mesh of k-points may change the gradient by up to a quarter, or by 0.04 × 10²¹ V/m² where it is small."]}, "run_times": {"this_property": ["r²SCAN single point with electric field gradients (11 atoms, 720 k-points): 97 s on 4 vCPUs (Intel Xeon).", "r²SCAN single point with electric field gradients on a coarser k-mesh as a check (11 atoms, 320 k-points): 37 s on 4 vCPUs (Intel Xeon).", "r²SCAN single point (11 atoms, 320 k-points): 18 s on 16 vCPUs (AMD EPYC).", "Together these used 14 vCPU-minutes."]}}